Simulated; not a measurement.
{"film": "amorphous Al₂O₃", "guest": "Ag", "method": "Plane-wave PAW DFT in our DFT code, at Γ, in fixed periodic cells with one added atom of the guest. Many starts were proposed by a learned potential, and r²SCAN found every structure here, with a cutoff of 330 eV, coarse grids and a held total spin. Energies are single points at those structures, with a free spin and the program's search for lower electronic states, in r²SCAN, r²SCAN+rVV10 and PBEsol at 570 eV, and in HSE06 and DD-PBE0 at 510 eV. (The cutoffs are smooth, and the program's warnings quote their upper ends, 10% higher.) Another method may prefer another site, spin or path than r²SCAN's. DD-PBE0 is PBE0 with 1/ε∞ of exact exchange, here 0.36. A full shell with a wide gap was tested for a magnetic state only in r²SCAN. There is no spin–orbit coupling, and no thermal or zero-point term. A cell's highest filled and lowest empty Kohn–Sham levels are given where they lie at the guest, shifted for its images, which can put them outside the gap.", "cells": "The film is modelled by 6 periodic cells, with no surface, which were chosen from 8 for a low energy and a wide gap. First the learned potential PET-MAD-S 1.6 quenched them from the melt at a median rate of about 60 K/ps, with springs to keep hot anions from pairing. r²SCAN, in an earlier build of our DFT code, then aged each by keeping whichever of over 100 local disturbances lowered it, and r²SCAN+rVV10 relaxed it to zero stress. This record uses 4 of them.", "check_against_measurements": "We found no measured energy of solution or charge level to check these against. Ten ions' bonds in silica, two silicate glasses and As₂Se₃ were a mean of 3.7% from those in X-ray absorption, and mostly too long, which missed our mark of 3%. The measured ions have compensating charges nearby, which these lack, and six are in a glass of another composition.", "known_errors": "Cells scatter by a median 0.14 eV, and in 10 trials another seed's first search moved the stablest energy by a mean of 0.15 eV (each about 6% of a typical one), and at worst by 0.65 eV. In cells four times as large, 9 energies at charge +1 moved by a mean of 0.02 eV (about 1%), 16 at +2 by 0.10 eV (2%), and 10 at higher charges by 0.25 eV (5%), and at worst by 0.53 eV. About a tenth of charged sites have a potential that is centred away from the guest, and can be further off. VASP's r²SCAN, at the same structures, differed from 21 energies of solution by a mean of 0.04 eV (1.5%). A search twice as hard found a site over 0.1 eV lower for 16 of 81 charges, and ended that much higher for 3. Real films have rarer and deeper sites, and other defects, than a few small cells do, and their density may differ.", "film_alone": {"atoms_in_a_cell": {"Al": 44, "O": 66}, "density_g_per_cm3": 3.18, "r²SCAN_permittivity_at_Γ_as_a_median_of_three_cells": {"static": 7.99, "optical": 2.79}, "gap_at_Γ_eV": {"r²SCAN": 4.46, "r²SCAN+rVV10": 4.38, "PBEsol": 3.7, "HSE06": 5.53, "DD-PBE0": 7.41}}, "definitions": "An energy of solution is that of moving one atom from its own crystal (fcc Ag, relaxed in each semilocal method on a dense mesh), or from the vacuum, to the lowest site found in a cell. Any electrons go to or from the middle of that method's gap. A real contact sets another Fermi level, and each eV higher adds the charge × 1 eV, so a negative energy needn't mean that the metal dissolves. A charge is the whole cell's, and needn't be the guest's oxidation state. Its images are corrected by Kumagai and Oba's scheme. Charges from −1 to +2 were tried. A learned potential relaxed over 100 starts in a cell, in its voids and its bonds, and at each charge r²SCAN relaxed the lowest few and some others. In cell 1 r²SCAN also started from low sites found there for Pb, Cd and Na. In cell 2 r²SCAN also started from low sites found there for Ti, Zn and Sc. In cell 3 r²SCAN also started from low sites found there for Mo, In and Rh. In cell 4 r²SCAN also started from low sites found there for Zr, La, Sr and Cd. The guest replaces no atom, so a slow reaction with the film could end lower. A charge has values only if r²SCAN leaves no loose electron, hole or spin in the film in at least half of the cells, though the film's own bonds may take up or give a pair of electrons. A level under 0 or over the gap lies in a band. Two of the film's atoms count as bonded up to 0.33 Å over their covalent radii's sum, unless both are Si, Ge, B or P and they share two or more N, O or C neighbours. A bond is listed as broken or made only if their distance also changes by over 0.5 Å, and a metal's contacts with metals, Si or Ge aren't listed.", "stablest_charge_at_mid-gap": {"r²SCAN": "+1", "r²SCAN+rVV10": "+1", "PBEsol": "+1", "HSE06": "+1", "DD-PBE0": "+1"}, "its_mean_energy_of_solution_eV": {"from_its_crystal": {"r²SCAN": 1.38, "r²SCAN+rVV10": 1.24, "PBEsol": 1.49}, "from_the_free_atom": {"r²SCAN": -1.5, "r²SCAN+rVV10": -1.93, "PBEsol": -1.59, "HSE06": -1.3, "DD-PBE0": -1.67}}, "references'_moments_μB": {"the_free_atom": 1.0}, "mean_charge_levels_over_the_valence_edge_eV": {"r²SCAN": {"+2/+1": 0.36, "+1/−1": 3.27}, "r²SCAN+rVV10": {"+2/+1": 0.36, "+1/−1": 3.24}, "PBEsol": {"+2/+1": 0.14, "+1/−1": 2.78}, "HSE06": {"+2/+1": 1.03, "+1/−1": 4.23}, "DD-PBE0": {"+2/+1": 2.05, "+1/−1": 5.48}}, "methods_agree_on": {"the_stablest_charge": true, "the_sign_from_its_crystal": true, "the_sign_from_the_free_atom": true}, "by_charge": {"−1": {"mean_from_its_crystal_eV": {"r²SCAN": 3.46, "r²SCAN+rVV10": 3.34, "PBEsol": 3.35}, "mean_from_the_free_atom_eV": {"r²SCAN": 0.59, "r²SCAN+rVV10": 0.17, "PBEsol": 0.27, "HSE06": 1.63, "DD-PBE0": 1.88}, "r²SCAN_lowest_sites": {"cell 1": {"from_its_crystal_eV": 3.83, "charge_correction_in_that_eV": 0.19, "film's_bonds_changed": {"broken": {"Al–O": 1}, "made": {"Al–O": 1}}, "neighbours_Å": "O 2.27, Al 2.45, Al 2.54, O 2.68, Al 3.05", "guest's_Bader_charge_e": -0.66, "cell's_moment_μB": 0, "highest_filled_level": {"over_the_film's_valence_edge_eV": 2.09, "share_on_the_guest": 0.33}}, "cell 2": {"charge_correction_in_that_eV": 0.31, "film's_bonds_changed": {"broken": {"Al–O": 12}, "made": {"Al–O": 9}}, "neighbours_Å": "Al 2.39, O 2.51, O 2.53, O 2.56", "guest's_Bader_charge_e": -0.52, "cell's_moment_μB": 0, "highest_filled_level": {"over_the_film's_valence_edge_eV": 2.92, "share_on_the_guest": 0.38}, "atoms_within_3.6_Å_of_the_guest_xyz": "Al -0.01 -1.02 -2.16; O -1.66 -0.15 1.87; O -0.08 -2.07 1.45; O 1.34 0.59 2.10; O 2.43 -1.20 -0.04; Al -2.77 0.42 0.57; O 2.29 1.70 -0.29; Al -1.79 -2.02 1.45; Al 1.89 2.24 1.39; O -2.32 2.14 0.78; O -2.92 0.91 -1.19; O -3.04 -1.34 0.21; Al 3.29 0.26 -0.67; Al 2.65 -0.88 1.89; O 0.30 3.09 1.40; O -1.71 -1.36 -2.69; O 1.13 -2.43 -2.22; O 0.50 0.13 -3.44; Al 2.03 -2.74 -0.77"}, "cell 3": {"from_its_crystal_eV": 3.22, "charge_correction_in_that_eV": 0.23, "film's_bonds_changed": {"made": {"Al–O": 1}}, "neighbours_Å": "O 2.46, O 2.65, Al 2.67, Al 2.71, Al 2.77", "guest's_Bader_charge_e": -0.61, "cell's_moment_μB": 0, "highest_filled_level": {"over_the_film's_valence_edge_eV": 2.81, "share_on_the_guest": 0.39}}, "cell 4": {"from_its_crystal_eV": 3.55, "charge_correction_in_that_eV": 0.17, "film's_bonds_changed": {"broken": {"Al–O": 3}, "made": {"Al–O": 4}}, "neighbours_Å": "Al 2.63, O 2.66, Al 2.87, Al 2.89", "guest's_Bader_charge_e": -0.55, "cell's_moment_μB": 0, "highest_filled_level": {"over_the_film's_valence_edge_eV": 2.64, "share_on_the_guest": 0.4}}}}, "0": {"mean_from_its_crystal_eV": {"r²SCAN": 2.68, "r²SCAN+rVV10": 2.54, "PBEsol": 2.58}, "mean_from_the_free_atom_eV": {"r²SCAN": -0.19, "r²SCAN+rVV10": -0.64, "PBEsol": -0.5, "HSE06": 0.46, "DD-PBE0": 0.48}, "r²SCAN_lowest_sites": {"cell 1": {"from_its_crystal_eV": 2.7, "film's_bonds_changed": "none", "neighbours_Å": "O 2.34, O 2.50, O 2.51, Al 2.72", "guest's_Bader_charge_e": 0.16, "cell's_moment_μB": 1.0, "guest's_Hirshfeld_moment_μB": 0.3, "highest_filled_level": {"over_the_film's_valence_edge_eV": 3.37, "share_on_the_guest": 0.33}}, "cell 2": {"film's_bonds_changed": "none", "neighbours_Å": "O 2.33, O 2.33, O 2.45, Al 2.63, Al 3.02", "guest's_Bader_charge_e": 0.12, "cell's_moment_μB": 1.0, "guest's_Hirshfeld_moment_μB": 0.31, "highest_filled_level": {"over_the_film's_valence_edge_eV": 3.26, "share_on_the_guest": 0.33}, "atoms_within_3.6_Å_of_the_guest_xyz": "O -1.65 1.47 -0.73; O -0.74 -2.15 -0.50; O 2.27 0.25 0.90; Al 2.10 1.53 -0.44; O -0.41 -1.36 2.44; Al 0.00 -2.81 0.99; O -2.36 0.60 1.76; Al -1.74 0.75 -2.36; Al -1.04 0.30 2.82; O 0.99 2.89 -0.44; O 1.68 -2.59 0.38; Al -0.79 -1.95 -2.30; O -0.60 -0.39 -3.22; Al -0.69 3.06 -1.15; O -2.52 -1.28 -1.81; Al -2.58 2.11 0.72; Al 3.06 -1.36 0.67; Al -2.53 -2.41 -0.35; O 2.56 1.21 -2.16"}, "cell 3": {"from_its_crystal_eV": 2.39, "film's_bonds_changed": "none", "neighbours_Å": "O 2.30, O 2.56, Al 2.72, Al 2.91, Al 2.91", "guest's_Bader_charge_e": 0.03, "cell's_moment_μB": 1.0, "guest's_Hirshfeld_moment_μB": 0.38, "highest_filled_level": {"over_the_film's_valence_edge_eV": 2.42, "share_on_the_guest": 0.4}, "lowest_empty_level": {"over_the_film's_valence_edge_eV": 3.31, "share_on_the_guest": 0.36}, "atoms_within_3.6_Å_of_the_guest_xyz": "O 1.68 1.09 -1.14; O -1.38 2.07 0.63; Al -1.47 0.99 2.06; Al 0.94 -2.75 -0.12; Al -1.39 -1.73 -1.88; O -2.40 -1.70 -0.44; O 1.82 -1.95 1.37; O 0.09 0.91 2.91; Al 2.29 -0.24 -2.01; O 1.14 2.66 1.18; O 0.19 -2.60 -1.80; O 2.48 -1.71 -1.05; O -1.45 1.88 -2.13; Al 2.13 2.43 -0.20; O -1.78 -0.64 2.67; Al -2.57 1.97 -0.74; O -0.57 -3.30 0.73; O -1.53 -0.47 -3.05; Al -0.28 0.81 -3.39; O 1.17 -0.32 -3.39"}, "cell 4": {"from_its_crystal_eV": 2.68, "film's_bonds_changed": {"broken": {"Al–O": 4}, "made": {"Al–O": 3}}, "neighbours_Å": "O 2.51, O 2.66, Al 2.84", "guest's_Bader_charge_e": 0.12, "cell's_moment_μB": 1.0, "guest's_Hirshfeld_moment_μB": 0.39, "highest_filled_level": {"over_the_film's_valence_edge_eV": 2.7, "share_on_the_guest": 0.41}, "lowest_empty_level": {"over_the_film's_valence_edge_eV": 3.36, "share_on_the_guest": 0.35}}}}, "+1": {"mean_from_its_crystal_eV": {"r²SCAN": 1.38, "r²SCAN+rVV10": 1.24, "PBEsol": 1.49}, "mean_from_the_free_atom_eV": {"r²SCAN": -1.5, "r²SCAN+rVV10": -1.93, "PBEsol": -1.59, "HSE06": -1.3, "DD-PBE0": -1.67}, "r²SCAN_lowest_sites": {"cell 1": {"from_its_crystal_eV": 1.3, "charge_correction_in_that_eV": 0.19, "film's_bonds_changed": "none", "neighbours_Å": "O 2.33, O 2.34, O 2.36, O 2.58", "guest's_Bader_charge_e": 0.64, "cell's_moment_μB": 0}, "cell 3": {"from_its_crystal_eV": 1.68, "charge_correction_in_that_eV": 0.24, "film's_bonds_changed": {"broken": {"Al–O": 2}, "made": {"Al–O": 2}}, "neighbours_Å": "O 2.22, O 2.35, O 2.45, O 2.56, O 2.64, O 2.67", "guest's_Bader_charge_e": 0.58, "cell's_moment_μB": 0, "highest_filled_level": {"over_the_film's_valence_edge_eV": 0.23, "share_on_the_guest": 0.42}, "atoms_within_3.6_Å_of_the_guest_xyz": "O -2.11 -0.09 0.66; O 2.21 0.53 -0.59; O -0.05 -2.27 0.93; O 0.83 -1.76 -1.66; O -1.80 -0.75 -1.78; Al -1.83 1.72 0.87; O 1.35 -0.37 2.27; Al 2.64 0.00 1.13; O -0.33 2.88 0.59; Al 2.27 -0.76 -1.84; O 0.73 1.94 -2.28; O -2.34 1.99 -0.85; Al 0.37 -3.15 -0.55; Al -2.95 -1.24 -0.44; Al -2.21 0.89 -2.18; Al -0.68 -1.80 -2.62; O -1.27 1.48 2.63; Al 0.61 -1.99 2.66; Al 0.25 0.72 3.37; Al 2.25 2.30 -1.31; Al 1.13 3.05 1.46"}, "cell 4": {"from_its_crystal_eV": 0.76, "charge_correction_in_that_eV": 0.06, "film's_bonds_changed": {"broken": {"Al–O": 24}, "made": {"Al–O": 23}}, "neighbours_Å": "O 2.26, O 2.31, O 2.45", "guest's_Bader_charge_e": 0.66, "cell's_moment_μB": 0, "highest_filled_level": {"over_the_film's_valence_edge_eV": 0.38, "share_on_the_guest": 0.58}, "atoms_within_3.6_Å_of_the_guest_xyz": "O -0.28 1.79 1.34; O -0.82 -2.05 -0.67; O 2.24 -0.78 -0.59; O -1.79 0.15 -2.24; Al 0.97 1.39 2.46; O 0.73 -0.21 -2.91; O 2.40 1.21 1.42; Al -2.05 -1.51 -1.74; Al 3.18 -0.21 0.70; O -0.89 2.89 -1.42; O 0.97 -0.20 3.24; Al -2.27 1.80 -1.79; O -3.32 -0.66 0.56; Al 2.26 -1.39 -2.21"}}}, "+2": {"mean_from_its_crystal_eV": {"r²SCAN": 3.24, "r²SCAN+rVV10": 3.07, "PBEsol": 3.21}, "mean_from_the_free_atom_eV": {"r²SCAN": 0.37, "r²SCAN+rVV10": -0.1, "PBEsol": 0.12, "HSE06": 0.44, "DD-PBE0": -0.01}, "r²SCAN_lowest_sites": {"cell 1": {"from_its_crystal_eV": 3.04, "charge_correction_in_that_eV": 0.54, "film's_bonds_changed": {"broken": {"Al–O": 8}, "made": {"Al–O": 7}}, "neighbours_Å": "O 2.29, O 2.39, O 2.48, O 2.64", "guest's_Bader_charge_e": 0.67, "cell's_moment_μB": 1.0, "guest's_Hirshfeld_moment_μB": 0.01, "highest_filled_level": {"over_the_film's_valence_edge_eV": -0.25, "share_on_the_guest": 0.47}, "atoms_within_3.6_Å_of_the_guest_xyz": "O -1.42 -0.30 -1.78; O 1.76 -1.30 0.97; O 0.39 1.60 -1.85; O -2.10 0.09 1.59; O 1.38 2.37 0.74; O 1.87 -0.54 -2.14; O -1.08 -2.55 1.31; Al 0.71 -2.70 1.25; O -2.40 1.60 -1.05; Al -1.29 1.48 -2.40; Al 2.80 -1.17 -0.67; Al -2.63 -1.57 0.83; Al 0.96 2.95 -0.89; Al -3.12 1.12 0.45; O 3.27 0.62 -0.38; Al 3.00 1.66 0.94"}, "cell 2": {"charge_correction_in_that_eV": 0.64, "film's_bonds_changed": {"broken": {"Al–O": 7}, "made": {"Al–O": 6}}, "neighbours_Å": "O 2.05, O 2.06, O 2.23, O 2.42, O 2.67", "guest's_Bader_charge_e": 0.95, "cell's_moment_μB": 1.0, "guest's_Hirshfeld_moment_μB": 0.42, "highest_filled_level": {"over_the_film's_valence_edge_eV": -0.52, "share_on_the_guest": 0.33}, "lowest_empty_level": {"over_the_film's_valence_edge_eV": 0.4, "share_on_the_guest": 0.43}, "atoms_within_3.6_Å_of_the_guest_xyz": "O -1.33 -1.48 -0.50; O 1.35 1.20 1.00; O -0.09 -0.78 2.09; O 0.56 -0.68 -2.25; O -1.39 1.71 1.52; Al -1.15 -1.02 -2.27; O 1.39 -2.36 -0.27; Al -0.31 -2.81 0.17; Al 1.56 -0.07 2.38; O -1.05 1.08 -2.53; O 2.13 1.34 -1.58; Al 0.74 1.13 -2.77; Al 0.25 2.51 1.77; O -3.03 0.72 -0.75; O 2.78 -1.04 1.54; Al 2.76 1.90 0.15; Al -1.14 0.62 3.18; Al 1.64 -2.09 -2.20; Al -3.23 0.78 1.03"}, "cell 3": {"from_its_crystal_eV": 3.35, "charge_correction_in_that_eV": 0.8, "film's_bonds_changed": {"broken": {"Al–O": 1}, "made": {"Al–O": 2}}, "neighbours_Å": "O 2.14, O 2.19, O 2.26, O 2.32, O 2.56, O 2.61, O 2.61", "guest's_Bader_charge_e": 0.92, "cell's_moment_μB": 1.0, "guest's_Hirshfeld_moment_μB": 0.39, "highest_filled_level": {"over_the_film's_valence_edge_eV": -0.66, "share_on_the_guest": 0.34}, "lowest_empty_level": {"over_the_film's_valence_edge_eV": 0.41, "share_on_the_guest": 0.4}, "atoms_within_3.6_Å_of_the_guest_xyz": "O -2.03 -0.11 0.67; O -0.18 2.16 0.24; O -0.05 -2.10 0.83; O 2.15 0.55 -0.66; O 0.82 -1.70 -1.73; O 1.35 -0.27 2.22; O -1.79 -0.64 -1.79; Al -1.84 1.74 0.82; Al 2.65 0.08 1.07; Al 2.26 -0.72 -1.95; Al 0.34 -3.10 -0.62; Al -2.99 -1.13 -0.51; Al -0.70 -1.71 -2.68; O -1.28 1.58 2.58; O -2.49 1.98 -0.88; Al 0.64 -1.88 2.64; Al 0.99 2.91 1.26; Al -2.24 0.98 -2.27; O 0.82 2.06 -2.50; Al 0.23 0.82 3.33; Al 2.24 2.37 -1.39; O 3.21 -1.50 0.60"}, "cell 4": {"from_its_crystal_eV": 2.81, "charge_correction_in_that_eV": 0.57, "film's_bonds_changed": {"broken": {"Al–O": 18}, "made": {"Al–O": 17}}, "neighbours_Å": "O 2.02, O 2.15, O 2.33, O 2.65, O 2.68", "guest's_Bader_charge_e": 1.01, "cell's_moment_μB": 1.0, "guest's_Hirshfeld_moment_μB": 0.46, "highest_filled_level": {"over_the_film's_valence_edge_eV": -0.89, "share_on_the_guest": 0.34}, "lowest_empty_level": {"over_the_film's_valence_edge_eV": 0.08, "share_on_the_guest": 0.47}, "atoms_within_3.6_Å_of_the_guest_xyz": "O -1.76 0.64 -0.75; O 1.96 -0.87 0.08; O -0.93 -1.67 -1.34; O 1.01 -0.28 -2.44; O -0.36 1.63 2.09; Al -2.51 -0.75 -1.64; Al 2.35 -1.35 -1.57; O 2.47 1.34 1.67; Al 1.16 1.38 2.79; Al 3.17 -0.20 1.13; O -0.80 3.23 -0.68; Al -0.31 -1.27 -3.16; Al -2.31 2.35 -0.97; Al -0.28 -3.31 -1.16; O -3.28 -0.70 1.18; Al 2.07 1.08 -2.73"}}}}, "doubts": ["Some of these results are doubtful; see the notes after them."], "notes_on_the_results": {"doubts": ["At charge −1 in cell 4, the film ends 0.25 eV lower in r²SCAN once the guest is taken out again, and that gain isn't counted.", "At charge −1, the cells' sites rank quite differently in PBEsol than in r²SCAN, so the mean there is probably too high, and its levels unsure.", "At charge 0 in cell 4, the film ends 0.25 eV lower in r²SCAN once the guest is taken out again, and that gain isn't counted.", "At charge +1 in cell 2, a site that was lower only by the film's own settling was passed over.", "At charge +1 in cell 2, the film is close to its structure at another charge, which ends 0.39 eV lower in r²SCAN once the guest is taken out, and that gain isn't counted here either.", "At charge +1, the cells' sites rank quite differently in DD-PBE0 than in r²SCAN, so the mean there is probably too high, and its levels unsure.", "At charge +2 in cell 2, the film ends 0.39 eV lower in r²SCAN once the guest is taken out again, and that gain isn't counted.", "At charge +2, the cells' sites rank quite differently in PBEsol and DD-PBE0 than in r²SCAN, so the mean there is probably too high, and its levels unsure."]}, "run_times": ["the guest's starting places, by geometry alone, 4 runs: 7 to 8 s each on 4 vCPUs (Intel Xeon).", "relaxations with a learned potential, and not DFT, 32 runs (111 atoms): 6 to 24 s each on one shared H100.", "relaxations at each charge, in r²SCAN at the searches' cutoff, in our DFT code, 4 runs (111 atoms): 55 to 66 s each on one H100.", "relaxations at each charge, in r²SCAN at the searches' cutoff, in our DFT code, 20 runs (111 atoms): 115 to 810 s each on 4 vCPUs (AMD EPYC, AMD EPYC 9755, Intel Xeon).", "relaxations of the film with the guest taken out, in r²SCAN at the searches' cutoff, in our DFT code, 10 runs (110 atoms): 33 to 302 s each on 4 vCPUs (AMD EPYC, AMD EPYC 9755, Intel Xeon).", "single points in r²SCAN, with the search for lower states, in our DFT code, 10 runs (110 atoms): 39 to 166 s each on 8 vCPUs (AMD EPYC 9755).", "single points in r²SCAN, then r²SCAN+rVV10, then PBEsol, with the search for lower states, in our DFT code, 20 runs (110 to 111 atoms): 32 to 340 s each on 8 vCPUs (AMD EPYC, AMD EPYC 9755).", "single points in HSE06, then DD-PBE0, with the search for lower states, in our DFT code, 4 runs (110 atoms): 12 to 19 s each on one H200.", "single points in HSE06, then DD-PBE0, with the search for lower states, in our DFT code, 16 runs (111 atoms): 13 to 43 s each on one H100.", "the free atom in r²SCAN, in our DFT code (1 atoms): 19 s on 8 vCPUs (AMD EPYC).", "the free atom in r²SCAN+rVV10, in our DFT code (1 atoms): 20 s on 8 vCPUs (AMD EPYC).", "the free atom in PBEsol, in our DFT code (1 atoms): 10 s on 8 vCPUs (AMD EPYC).", "the free atom in HSE06, in our DFT code (1 atoms): 25 s on 8 vCPUs (AMD EPYC).", "the free atom in DD-PBE0, in our DFT code (1 atoms): 65 s on 8 vCPUs (Intel Xeon).", "the guest's own crystal, relaxed in r²SCAN, in our DFT code (1 atoms): 9 s on 8 vCPUs (AMD EPYC).", "the guest's own crystal, relaxed in r²SCAN+rVV10, in our DFT code (1 atoms): 10 s on 8 vCPUs (AMD EPYC).", "the guest's own crystal, relaxed in PBEsol, in our DFT code (1 atoms): 7 s on 8 vCPUs (AMD EPYC)."]}